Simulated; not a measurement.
{"formula": "Nb2MnFe3", "space_group": "R-3m", "property": "magnetic moments under pressure", "method": {"name": "r²SCAN, from cells of slightly less and more volume with the shape and atoms relaxed, at 0 K", "program": "dft", "known_error": "In our tests of r²SCAN on three strongly magnetic metals, the net moment's fall with pressure was within 12% of the measured one in two of them, but three times too small in YFe₂, and in 29 crystals whose d ln m/d ln V was 1 or more, another meta-GGA found no magnetic order in half, and typically differed by a factor of two in the rest."}, "notes": ["The remaining notes are on the crystal's structure and ground state.", "r²SCAN puts the magnetic metals Cr, Fe and Co too low in energy beside many of their compounds, so one that has been made can seem unstable, most of all where that element is among its competing phases.", "A non-collinear magnetic order, of which none was calculated, may be lower.", "r²SCAN can give a metal moments that are too large, or that the real one lacks, and can choose the wrong order."], "caution": "The crystal's structure or ground state is in some doubt; see the notes after the results.", "values": {"log_moment_slope_with_log_volume": 1.58, "hydrostatic_bulk_modulus_GPa": 160}, "structure": {"cell": {"a": 4.856, "c": 12.105}, "sites": [["Nb", "6c", 0, 0, 0.3731], ["Mn", "3a", 0, 0, 0], ["Fe", "9d", 0.5, 0, 0.5]], "relaxed_in": "r²SCAN", "starting_structure": "a calculated one from the Alexandria database"}, "ground_state": {"method": "r²SCAN", "program": "dft", "energy_above_hull_meV_per_atom": 44, "magnetic_order": "antiferromagnetic"}, "notes_on_the_results": {"notes": ["With 2% less and more volume (steps of 0.02 in ln V), and the shape and atoms relaxed, in the same magnetic order, the pressure changes by +3.35 and −3.06 GPa, which is a bulk modulus of 160 GPa. Each 1% of volume changes a by 0.32% and c by 0.36%.", "The integral of the spin density's size, which is 1.90 μB per atom, changes by −3.20% when squeezed and by +3.11% when stretched, so d ln m/d ln V is 1.58.", "The remaining notes are on the crystal's structure and ground state.", "Another structure of this formula, one from OQMD in space group P6_3/mmc, lies 9 meV per atom below the crystal.", "In its magnetic order, a distortion shifts atoms by up to 0.06 Å, which is averaged out in the structure that is given."]}, "run_times": {"this_property": ["r²SCAN relaxation in a fixed cell, 5 runs (12 atoms, 500 k-points, spin-polarised): from 23 s (3 steps) to 1.9 min (4 steps) on 16 vCPUs, summing to 6.3 min."]}}